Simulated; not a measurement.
{"formula": "CdThF6", "space_group": "Fm-3m", "property": "Bader charges", "method": {"name": "r²SCAN, with Bader's analysis of the density", "program": "our DFT code", "known_error": "In our tests on over 100 crystals, our DFT code's and VASP's mean charges of an element differed by 0.01 e in the median, and by about 0.3 e at most, in perchlorates, where our DFT code's match a calculation with all the electrons."}, "notes": ["A Bader charge is not an oxidation state: in a salt it's usually smaller, and in an alloy it also counts how the atoms share the space.", "Our own script averages the atoms' charges, and gives any maximum of the density on a bond between two like atoms of a non-metal or metalloid to those atoms.", "The values leave out spin–orbit coupling.", "The remaining notes are on the crystal's structure and ground state.", "The gap of a halide in r²SCAN is typically 25 to 35% too narrow, by our tests.", "With spin–orbit coupling a gap in r²SCAN is usually too narrow, so it needn't be nearer the real one than the gap without."], "structure": {"cell": {"a": 8.914}, "sites": [["Cd", "4a", 0, 0, 0], ["Th", "4b", 0.5, 0.5, 0.5], ["F", "24e", 0.2493, 0, 0]], "relaxed_in": "r²SCAN", "starting_structure": "a calculated one from the Alexandria database"}, "values": {"mean_charges_e": {"Cd": 1.57, "Th": 3.03, "F": -0.77}, "mean_basin_volumes_Å3": {"Cd": 14.6, "Th": 18.8, "F": 18.0}}, "ground_state": {"method": "r²SCAN", "program": "our DFT code", "energy_above_hull_meV_per_atom": 111, "magnetic_order": "none"}, "notes_on_the_results": {"notes": ["The basins leave out 20% of the cell, where the density is under 0.001 electrons per bohr³."]}, "run_times": {"this_property": ["Our DFT code, r²SCAN single point with Bader charges (8 atoms, 6×6×6 k-mesh): 10 s on 4 vCPUs (Intel Xeon)."]}}